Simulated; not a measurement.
{"film": "amorphous In–Zn oxide (In:Zn = 1:5)", "defect": "one added H", "method": "Plane-wave PAW DFT in VASP 6.6.1, with the potentials In_d, Ga_d_GW, Zn, O and H, at 450 eV, in a periodic amorphous cell of about 72 metal atoms, made self-consistent at the one k-point (¼, ¼, ¼). Each run begins with a rough one in PBEsol, which in a charged cell gives a BRMIX warning, as it starts from neutral atoms. Every run is a single point at a structure that r²SCAN relaxed in our DFT code, in a cell that a learned potential had quenched. A defect's structure is a minimum from a search about one site. It needn't be the lowest there, nor its charge the stable one. The cell has one defect for about 100 O, and a uniform background cancels any charge. Its O are matched to the perfect film's by the least movement, which also names any vacant site, and a distance from the defect is from the nearest of that site and its H. r²SCAN and LAK are meta-GGAs, and HSE06 is a screened hybrid. A shift is a core electron's binding energy, as XPS sees it, less its element's mean in the perfect cell. An initial-state shift has no hole, and is that of the depth of r²SCAN's 1s level, for the metals too. A shift with the hole comes from the cost in total energy of taking an electron from one atom's O 1s, In 3d, Ga 2p or Zn 2p shell and out of the cell, while the valence electrons relax, without spin, and the atoms and the other core electrons are held. That cost less the 1s level's depth is set against its mean over eight O, or two atoms of that metal, drawn at random from the perfect cell, and the difference is added to the initial-state shift. A defect's cell is aligned with the perfect one on the levels of the half of the atoms that lie furthest from the defect. The atoms described are any hydroxyl's O, the nearest metal to any H on metal and, where electrons are trapped, the nearby metal or pair of metals whose spheres gain most s electrons in r²SCAN. Beside an H, those must also match the metals that hold the electrons in our DFT code. If that leaves no O or no metal, the most changed one is added, which is that within 4 Å whose 1s level the defect moves most, up or down. In, Ga and Zn count as bonded to O within 2.65, 2.35 and 2.5 Å, and to H within 2.45, 2.2 and 2.25, and H to O within 1.3.", "film's_making": "The film is modelled by 6 cubic, periodic and stoichiometric cells of 150 atoms, with no surface and no hydrogen of their own. A learned potential cooled each from a melt, at 30 K/ps from 1,900 to 700 K, at no pressure. Most compositions were cooled more slowly, but those like this one then tend to crystallise. 2 more of this film's cells were dropped for beginning to crystallise. r²SCAN relaxed the cells to zero pressure, though a cube keeps a shear stress of about 1 GPa, and aged them: it put a vacancy (neutral, and +2) or a proton at each O, or a hydride beside each metal atom, relaxed, undid that and relaxed again, and kept any form that was over 0.04 eV lower with no O–O or metal–metal bond. A wider search can still find lower ones. A sputtered or ALD film isn't made so, and its structure may differ.", "known_errors": "An initial-state shift can have the wrong sign beside a defect: in our first 450 or so defects, r²SCAN's hole added 0.4 to 1.0 eV at a hydroxyl, and took 0.3 to 1.0 eV from a metal with trapped electrons, 0.2 ± 0.1 from a hydride's metal and 0.1 ± 0.2 from an O beside a vacancy. Beside a charged defect that was alone, with no free carriers, the shifts would be roughly 0.2 eV higher for each positive charge and lower for each negative one, which can be 100% of them, and that isn't added. The few drawn atoms leave the zero of the shifts with a hole unsure by about 0.04 eV, or 8% of a shift of 0.5 eV. In five defects' cells, a cutoff of 600 eV or four k-points moved r²SCAN's shifts by at most 0.01 eV, or 2% of their mean size. Between gases, such shifts were within about 5% of those of PySCF with all electrons, though each metal had only two or three gases. No larger cell was tried, and no second code has repeated a film.", "lab_check": "Against hydroxyls' measured O 1s shifts in eight crystalline hydroxides and oxyhydroxides, r²SCAN's were 14% (0.16 eV) off on average, mostly too small, which passes our bar of 25%. LAK's and HSE06's were 12% off. In amorphous InGaZnO₄, ZnGa₂O₄ and ZnAl₂O₄, seven separations of O 1s from a metal's line, less the same in that metal's own oxide, were 92% (0.23 eV) off in r²SCAN, which misses that bar, though the sources themselves scatter by 0.1 to 0.3 eV. The shifts of metal–metal bonds in GaSe and InSe had the right sign and were 33% too small, but are too few for a test. No shift at a vacancy or a hydride was checked.", "series": "XPS shifts: added H atoms in amorphous In–Zn oxide (In:Zn = 1:5)", "cell": {"name": "cell 2, site 79", "atoms_with_no_defect": "In12 Zn60 O78", "side_Å": 12.24, "film's_density_g/cm³": 5.92}, "charge": "−1", "hydrogen_is": "H on metal", "atoms_within_4_Å_of_the_defect_or_described_below,_by_their_numbers_in_this_cell,_xyz_in_Å": "H 150: 0.00 0.00 0.00; Zn 42: -0.96 -0.60 1.15; Zn 38: 0.02 -1.10 -1.30; O 136: 0.70 0.26 2.21; O 121: 0.50 0.62 -2.28; O 109: -2.27 0.10 -0.94; O 79: 1.65 -2.00 -0.45; Zn 49: 0.79 2.10 1.59; Zn 70: 2.01 1.48 -1.35; In 2: 2.29 -0.86 1.45; O 117: -0.78 -2.52 1.52; O 128: 3.16 0.42 -0.07; In 8: -1.55 1.52 -2.34; O 104: 1.55 2.89 -0.07; O 85: -1.20 -2.54 -1.81; O 111: -1.15 2.52 2.01; O 113: -2.62 -0.50 2.15; Zn 63: 0.81 -3.41 0.87; Zn 56: -2.85 -1.48 -1.88; Zn 13: 3.37 -1.16 -1.20; O 124: -1.13 3.40 -1.50; Zn 57: -2.91 1.42 2.20; Zn 50: -1.93 3.41 0.38", "about_this_form": ["This form came from a search for H on metal, which usually isn't the lowest at this charge: in r²SCAN a hydroxyl beside a metal–metal bond is often lower."], "atoms": [{"line": "O 1s of atom 109", "is": "the most changed O within 4 Å", "neighbours_(and_how_many_O_each_metal_has)": "Zn at 1.93 Å (4 O), Zn at 1.96 Å (4 O), In at 2.12 Å (5 O)", "from_the_defect_Å": 2.46, "in_the_perfect_film": "Zn at 2.03 Å (4 O), Zn at 2.06 Å (4 O), Zn at 2.11 Å (4 O), In at 2.21 Å (5 O)", "moved_from_there_Å": 0.35, "initial-state_shift_in_r²SCAN_eV": -0.34, "of_which_the_change_from_the_perfect_film_eV": -0.97, "shift_with_the_hole_eV": {"r²SCAN": -0.41, "LAK": -0.41, "HSE06": -0.41}}, {"line": "Zn 2p of atom 42", "is": "the nearest metal to an H on metal", "neighbours": "O at 1.95, 1.97 and 2.15 Å; H at 1.61 Å; nearest metal Zn at 2.68 Å", "from_the_defect_Å": 1.61, "in_the_perfect_film": "O at 1.95, 1.96, 2.04 and 2.06 Å; nearest metal Zn at 2.96 Å", "moved_from_there_Å": 0.21, "initial-state_shift_in_r²SCAN_eV": 0.49, "of_which_the_change_from_the_perfect_film_eV": 0.16, "shift_with_the_hole_eV": {"r²SCAN": 0.15, "LAK": 0.11, "HSE06": 0.13}}], "other_atoms_within_4_Å": {"columns": "the atom (and its neighbours), its distance from the defect in Å, its initial-state shift in r²SCAN, and the change in that from the perfect film, in eV", "rows": ["Zn 38 (3 O and 1 H, was 3 O) 1.70 0.57 -0.46", "O 136 (InZn3) 2.33 0.01 -0.57", "O 121 (InZn3) 2.42 0.32 -0.47", "O 79 (InZn4) 2.63 0.18 -0.28", "Zn 49 (4 O) 2.75 0.25 -0.12", "Zn 70 (4 O) 2.84 -0.05 -0.07", "In 2 (5 O) 2.84 0.27 -0.10", "O 117 (Zn4) 3.05 -0.17 -0.01", "O 128 (InZn3) 3.19 0.15 -0.05", "In 8 (5 O) 3.20 0.14 -0.32", "O 104 (In2Zn2) 3.28 0.16 -0.03", "O 85 (Zn4) 3.34 -0.07 -0.17", "O 111 (InZn3) 3.43 0.51 -0.04", "O 113 (Zn4) 3.43 0.28 0.11", "Zn 63 (4 O) 3.61 0.26 0.00", "Zn 56 (4 O) 3.72 -0.12 -0.37", "Zn 13 (4 O) 3.76 0.09 -0.15", "O 124 (In2Zn2) 3.89 0.24 -0.07", "Zn 57 (4 O) 3.91 0.28 -0.04", "Zn 50 (4 O) 3.94 0.54 -0.06"]}, "initial-state_shifts_in_r²SCAN_of_the_cell's_78_O": {"mean_change_from_the_perfect_film_of_the_11_within_4_Å_eV": -0.23, "greatest_eV": {"here": 0.53, "at_the_same_sites_in_the_perfect_film": 0.79}, "number_over_+0.8_eV": {"here": 0, "at_the_same_sites_in_the_perfect_film": 0}}, "rough_addition_to_the_shifts_beside_the_defect_if_it_were_alone,_with_no_background_or_free_carriers,_as_a_point_charge_in_the_film's_calculated_static_permittivity_eV": -0.23, "mean_seconds_for_one_hole_on_16_vCPUs,_with_the_last_two_starting_from_r²SCAN's_orbitals": {"the start in PBEsol": 196, "r²SCAN": 348, "LAK": 370, "HSE06": 1986}, "run_times": ["r²SCAN ground state, with core levels and field gradients, in VASP, 2 runs (150 to 151 atoms): 389 to 463 s each on 16 vCPUs (Intel Xeon).", "single points with a core hole in r²SCAN, then LAK, then HSE06, in VASP, 2 runs (151 atoms): 2,454 to 3,349 s each on 16 vCPUs (AMD EPYC).", "LAK ground state, with core levels and field gradients, in VASP (151 atoms): 420 s on 16 vCPUs (Intel Xeon).", "HSE06 ground state, with core levels and field gradients, in VASP (151 atoms): 2,680 s on 16 vCPUs (AMD EPYC)."]}